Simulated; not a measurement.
{"formula": "Ba3N", "space_group": "P6_3/mcm", "property": "surface energy and work function", "of": {"face": "(2 1 -3 0)", "termination": "half a plane of N, with Ba at 0.48 Å beneath it as cut"}, "method": {"name": "r²SCAN+rVV10 on a slab", "program": "dft", "known_error": "In our r²SCAN tests, work functions were 0.2 eV too low on average and up to 0.7 (37 faces of 16 crystals), and five elements' mean surface energies within 21% of measurement; compounds' are untested."}, "notes": ["The slab was started in the crystal's magnetic order, and no other was tried at the face.", "The surface stress is rough: in our test on one face of a metal, it went from 0.8 to 1.9 N/m with the mesh and the thickness.", "Layers, chains or molecules can stay where the learned potential left them, with forces under the limit, so the outer atoms' moves are unsure.", "The cut leaves half of one plane on each side, and a face that ends in a whole plane can have very different values.", "The cut breaks 4.2 Ba–N (2.71 Å) bonds per nm², for the two new faces together.", "The slab is bare and stoichiometric. A learned potential (PET-OMat) chose its cut and starting positions, from which r²SCAN+rVV10 relaxed it, with its middle held. A reconstruction may have been missed, and no other thickness was tried."], "caution": "Some of these results are doubtful; see the notes after them.", "values": {"surface_energy_J_per_m2": 0.35, "work_function_eV": 2.59, "tensile_surface_stress_averaged_over_directions_N_per_m": -0.1, "outer_atoms_move_out_from_slab_middle_A": {"N": -2.61}}, "structure": {"cell": {"a": 7.69, "c": 6.995}, "sites": [["Ba", "6g", 0.2696, 0, 0.25], ["N", "2b", 0, 0, 0]], "relaxed_in": "r²SCAN+rVV10", "starting_structure": "a calculated one from the Materials Project", "slab": {"atoms": 40, "thickness_A": 12.6, "surface_cell": {"a": 6.99, "b": 20.35, "gamma": 90.0}}}, "ground_state": {"method": "r²SCAN+rVV10", "program": "dft", "energy_above_hull_meV_per_atom": 0, "magnetic_order": "none"}, "notes_on_the_results": {"notes": ["Relaxing forms new Ba–N bonds of 3.00 Å in place of severed ones.", "It moves N atoms by up to 2.9 Å, so the values are of a face that has rearranged, and may no longer end as it was cut.", "Another cut of this face gives 0.3 J/m².", "The remaining notes are on the crystal's structure and ground state.", "No moments are counted, by the atomic spheres and the net moment, but the run that gives the ground state's energy is spin-polarised, which the real crystal may not be. Its spin density's absolute value adds up to 0.17 μB per atom. Other results here may be for a state without spin."]}, "run_times": {"this_property": ["The learned potential PET-OMat, first guess at the structure, which DFT may not use (8 atoms): 9 s on 4 vCPUs (AMD EPYC).", "The learned potential PET-OMat, screening and relaxations of candidate slabs, 3 runs (at most 96 atoms): from 32 s (1 face) to 3.0 min (12 faces) on 16 vCPUs, summing to 4.4 min.", "r²SCAN+rVV10 relaxation in a fixed cell, 4 runs (spin-polarised, cell with vacuum): from 67 s (16 atoms, 30 k-points, 4 steps) to 9.9 min (40 atoms, 12 k-points, 6 steps) on 16 vCPUs (AMD EPYC), summing to 25 min.", "r²SCAN+rVV10 single point, 7 runs (spin-polarised): from 91 s (16 atoms, 64 k-points, cell with vacuum) to 11 min (40 atoms, 24 k-points, cell with vacuum) on 16 vCPUs (AMD EPYC), summing to 27 min.", "Together these used 15 vCPU-hours.", "These runs were for 4 cuts of its faces together."]}}